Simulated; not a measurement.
{"formula": "BaMg2O3", "space_group": "Immm", "property": "large polarons", "method": {"name": "r²SCAN, by Fröhlich's model and Feynman's solution of it, from the band masses, the Born charges and the vibrations at Γ", "program": "dft", "known_error": "In our tests on six simple semiconductors and halides, the electrons' coupling lay within 20% of the value that follows from measurements in five (listed by Devreese, arXiv:cond-mat/0004497) and was half of it in CuCl (whose measured phonon we took from memory), and holes, edges of d or f bands and compounds of Pb, Bi or Po weren't tested."}, "notes": ["Masses are in electron masses, at the polar phonons' energy from each band edge, and α is the Fröhlich coupling. The model leaves out short-range forces, which can trap a carrier whatever its α.", "Here k is in the reciprocal vectors of the cell that is given.", "The remaining notes are on the crystal's structure and ground state.", "The gap in r²SCAN is typically 20 to 30% too narrow, by our tests."], "values": {"electron_frohlich_coupling": 2.64, "electron_polaron_binding_meV": 154, "electron_polaron_mass_m_e": 0.99, "hole_frohlich_coupling": 3.81, "hole_polaron_binding_meV": 224, "hole_polaron_mass_m_e": 3.2, "mean_longitudinal_polar_phonon_meV": 56}, "structure": {"cell": {"a": 3.593, "b": 4.175, "c": 10.579}, "sites": [["Ba", "2a", 0, 0, 0], ["Mg", "4i", 0, 0, 0.3089], ["O", "2c", 0.5, 0.5, 0], ["O", "4j", 0.5, 0, 0.2163]], "relaxed_in": "r²SCAN", "starting_structure": "a calculated one from the Open Quantum Materials Database"}, "ground_state": {"method": "r²SCAN", "program": "dft", "energy_above_hull_meV_per_atom": 46, "magnetic_order": "none"}, "notes_on_the_results": {"notes": ["ε∞ is 3.54 and ε₀ is 15.3, and 1/ε∞ − 1/ε₀, as a mean over directions, is 0.217. The longitudinal polar modes that screen most lie between 23 and 78 meV. One mean stands for them only roughly.", "Electrons, at the zone-boundary point k = (0, 0, 1): the conductivity mass is 0.56, and α uses ⟨√m⟩² = 0.58. Summed over the polar modes, α is 2.64, and with a mean phonon of 56 meV the length √(ħ/2mω) is 10.8 Å. The polaron is bound by 154 meV, and its mass is 0.99.", "Holes, at Γ: the conductivity mass is 1.0, and α uses ⟨√m⟩² = 1.2. Summed over the polar modes, α is 3.81, and with a mean phonon of 55 meV the length √(ħ/2mω) is 7.6 Å. The polaron is bound by 224 meV, and its mass is 3.2. With the band's anisotropy, the coupling is taken to add to the polaron's mass as α = 4.53 would in a round band. By direction and band, the masses run from about 0.49 to 2.5 or more, so one mass stands for them only roughly."]}, "run_times": {"this_property": ["r²SCAN DFPT Γ-point phonons, permittivity and Born charges with their ground state (6 atoms, 128 k-points, further k-points of its own for the field's response): 25 s on 4 vCPUs (AMD EPYC).", "r²SCAN single point with band energies, 3 runs (6 atoms, 128 k-points): from 6 s (bands at 56 k-points) to 6 s (bands at 10 k-points) on 4 vCPUs (AMD EPYC), summing to 18 s.", "Together these used 2.9 vCPU-minutes."]}}